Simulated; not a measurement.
{"formula": "La2ScIr3Ge4", "space_group": "P-4m2", "property": "plasma frequency and Fermi velocity", "method": {"name": "r²SCAN", "program": "The DFT code and BoltzTraP2 26.3.1", "known_error": "In our tests on 28 metals, its plasma frequencies missed the measured ones by 13% in the median and were mostly too high, most of all in the magnets Fe and FeSn, at 1.7 and 2.6 times the measured."}, "notes": ["BoltzTraP2 interpolated the bands from 252 irreducible k-points. The sums over the Fermi surface are at 300 K, without spin–orbit coupling. The plasma frequency is Drude's, unscreened. All electrons are taken to have one mean free path λ, which isn't calculated. Correlations that make electrons heavier are left out."], "structure": {"cell": {"a": 4.293, "c": 10.72}, "sites": [["La", "2g", 0, 0.5, 0.2642], ["Sc", "1a", 0, 0, 0], ["Ir", "1b", 0.5, 0.5, 0], ["Ir", "2g", 0, 0.5, 0.6177], ["Ge", "1c", 0.5, 0.5, 0.5], ["Ge", "1d", 0, 0, 0.5], ["Ge", "2g", 0, 0.5, 0.8494]], "relaxed_in": "r²SCAN", "starting_structure": "a calculated one from the Alexandria database"}, "values": {"plasma_frequency_eV": 4.11, "rms_fermi_velocity_1e5_m_per_s": 4.78, "resistivity_times_mean_free_path_1e-16_ohm_m2": 14.8, "lowest_plasma_frequency_eV": 2.32, "highest_plasma_frequency_eV": 4.75, "resistivity_times_mean_free_path_along_best_axis_1e-16_ohm_m2": 11.4, "resistivity_times_mean_free_path_along_worst_axis_1e-16_ohm_m2": 37.4}, "ground_state": {"method": "r²SCAN", "program": "dft", "energy_above_hull_meV_per_atom": 86, "magnetic_order": "none"}, "notes_on_the_results": {"notes": ["The plasma frequency is 4.75 eV in the ab plane and 2.32 along c, with a root mean square of 4.11. On their own k-mesh, these sums have 0.56 states per eV and atom at the Fermi level.", "The resistivity times λ is 11.4 × 10⁻¹⁶ Ω m² in the ab plane and 37.4 along c, with a harmonic mean of 14.8."]}, "run_times": {"this_property": ["r²SCAN single point with band energies (10 atoms, 256 k-points, bands at 50 k-points): 30 s on 4 vCPUs (AMD EPYC).", "r²SCAN single point with band energies, 4 runs (10 atoms, 256 k-points): from 17 s (bands at 112 k-points) to 30 s (bands at 320 k-points) on 16 vCPUs (AMD EPYC), summing to 98 s.", "BoltzTraP2, band interpolation and Boltzmann transport, 3 runs (10 atoms, 7 bands): from 4 s (50 irreducible k-points) to 5 s (252 irreducible k-points) on 4 vCPUs (AMD EPYC), summing to 13 s.", "Together these used 29 vCPU-minutes."]}}